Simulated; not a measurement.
{"formula": "PdAl", "space_group": "P2_13", "property": "surface energy and work function", "of": {"face": "(1 1 0)", "termination": "Pd, with PdAl at 0.70 Å beneath it as cut"}, "method": {"name": "r²SCAN on a slab", "program": "our DFT code", "known_error": "In our r²SCAN tests, work functions were 0.2 eV too low on average and up to 0.7 (37 faces of 16 crystals), and five elements' mean surface energies within 21% of measurement; compounds' are untested."}, "notes": ["The surface stress is rough: in our test on one face of a metal, it went from 0.8 to 1.9 N/m with the mesh and the thickness.", "The cut breaks 29.9 Pd–Al (2.56 to 2.65 Å), 23.9 Pd–Pd (3.00 Å) and 12.0 Al–Al (3.01 Å) bonds per nm², for the two new faces together.", "The slab is bare and stoichiometric. A learned potential (PET-OMat) chose its cut and starting positions, from which r²SCAN relaxed it. A reconstruction may have been missed, and no other thickness was tried."], "caution": "The crystal's structure or ground state is in some doubt; see the notes after the results.", "structure": {"cell": {"a": 4.865}, "sites": [["Pd", "4a", 0.1023, 0.1023, 0.1023], ["Al", "4a", 0.4056, 0.4056, 0.4056]], "relaxed_in": "r²SCAN", "starting_structure": "a calculated one from the Materials Project", "slab": {"atoms": 24, "thickness_A": 10.3, "surface_cell": {"a": 4.86, "b": 6.88, "gamma": 90.0}}}, "values": {"surface_energy_J_per_m2": 1.91, "work_function_eV": 4.49, "tensile_surface_stress_averaged_over_directions_N_per_m": 1.5, "outer_atoms_move_out_from_slab_middle_A": {"Pd": -0.22}}, "ground_state": {"method": "r²SCAN", "program": "our DFT code", "energy_above_hull_meV_per_atom": 0, "magnetic_order": "none"}, "notes_on_the_results": {"notes": ["Another cut of this face gives 1.84 J/m².", "The remaining notes are on the crystal's structure and ground state.", "Only estimates put some other structures of this formula higher, so one may still be lower. They rest partly on a stored DFT result in VASP's r²SCAN+rVV10, shifted by a fit to the scale of our DFT code's r²SCAN, and partly on a structure that a learned potential relaxed, and DFT didn't."]}, "run_times": {"this_property": ["The learned potential PET-OMat, screening and relaxations of candidate slabs, 3 runs (at most 112 atoms): from 38 s (1 face) to 1.8 min (8 faces) on 16 vCPUs, summing to 3.3 min.", "Our DFT code, r²SCAN relaxation in a fixed cell, 5 runs (cell with vacuum): from 2.0 min (24 atoms, 48 k-points, 4 steps) to 16 min (64 atoms, 24 k-points, 4 steps) on 16 vCPUs, summing to 24 min.", "Our DFT code, r²SCAN single point, 6 runs: from 41 s (32 atoms, 64 k-points, cell with vacuum) to 5.0 min (64 atoms, 40 k-points, cell with vacuum) on 16 vCPUs (AMD EPYC), summing to 10 min.", "Our DFT code, r²SCAN single point, 3 runs (8 atoms): from 59 s (1,536 k-points) to 1.8 min (1,824 k-points) on 4 vCPUs (Intel Xeon), summing to 4.2 min.", "Together these used 10 vCPU-hours.", "These runs were for 5 cuts of its faces together."]}}